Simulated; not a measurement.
{"material": "amorphous Si₇₆Zr₂₄ oxynitride with 68% N", "family": "silicate glasses and oxynitrides", "design": {"base": "Si", "second": "Zr", "second_percent": 24, "third": null, "third_percent": 0, "fourth": null, "fourth_percent": 0, "nitrogen": 68}, "nominal_atomic_percent": {"N": 40.72, "O": 19.16, "Si": 30.49, "Zr": 9.63}, "method": "One cell of this glass, which learned potentials quenched from the melt and DFT then relaxed. One cell's values scatter about the glass's. Springs kept the hot anions from pairing. So fast a quench leaves more disorder than a real glass has, and the composition may really crystallise or unmix. VASP then calculated the cells in r²SCAN+rVV10 at one k-point, without spin. A cell counts as relaxed if no force is over 0.15 eV/Å. A learned potential proposes how the ions follow a strain or a field, and directions in which it slides are pinned. That can leave one cell's modulus a fifth too high. The moduli are Voigt's averages, an upper bound. Neighbours are counted within 1.32 times the cation's usual distance to its three nearest anions, and their means are over the cations. The mean bond length averages each kind of bond's median. The formation energy is from the elements' crystals and molecules, whose runs had their own cutoff and k-meshes, with no correction. The electrons' responses are plain r²SCAN's. The spectrum is of independent electrons on a finer mesh, with the empty bands raised by HSE06's shift. Tauc's line is fitted where α is 30,000 to 200,000 per cm, and no gap is given where it ends well below the cells' lowest transitions. The index is at 633 nm, from ε∞ in a finite field, with that spectrum's dispersion.", "check_against_measurements": {"summary": "Against measurements on dense films and bulk glasses of oxides and oxynitrides, this method's mean error, and its root-mean-square error in a change, were: density 1% low and 5% (45 cases); Young's modulus 18% low and 21% (29 cases); index 1% high and 3% (34 cases); dielectric constant κ 3% low and 37% (76 cases); Tauc gap 13% low and 23% (31 cases, and 1 with no value). Over amorphous materials of all sorts, they were 1% high and 2% for 50 bond lengths, and 1% high and 13% for 53 coordination numbers. No formation energy or thermal conductivity was compared.", "properties": {"density": {"bar": "met", "least_change_taken_as_resolved": "12%"}, "Young's modulus": {"bar": "missed, with an error in a change of 21% (23% among films), against a bar of 11% and 64% for predicting no change", "least_change_taken_as_resolved": "26%"}, "refractive index": {"bar": "missed, with an error in a change of 4.1% among films, against a bar of 3.5% and 19% for predicting no change", "least_change_taken_as_resolved": "7%"}, "dielectric constant κ": {"bar": "missed, with an error in a change of 37% (45% among films), against a bar of 15% and 90% for predicting no change", "least_change_taken_as_resolved": "45%"}, "Tauc gap": {"bar": "missed, with an error in a change of 23%, against a bar of 9% and 39% for predicting no change", "least_change_taken_as_resolved": "26%"}, "mean bond length": {"bar": "missed, with an error in a change of 2.7% among films, against a bar of 2% and 22% for predicting no change", "least_change_taken_as_resolved": "4%"}, "mean coordination number": {"bar": "missed, with an error in a change of 13% (15% among films), against a bar of 10% and 69% for predicting no change", "least_change_taken_as_resolved": "17%"}}}, "atoms_in_the_cell": {"N": 40, "O": 20, "Si": 30, "Zr": 10}, "density_g_per_cm3": 3.66, "youngs_modulus_gpa": 163.486, "mean_coordination": 4.45, "mean_bond_length_angstrom": 1.857, "formation_energy_ev_per_atom": -1.78, "static_dielectric_constant": 12.533, "refractive_index": 2.119, "tauc_gap_ev": 3.452, "bulk_modulus_gpa": 109.715, "shear_modulus_gpa": 65.308, "electronic_dielectric_constant": 4.296, "hse06_gap_between_levels_at_gamma_ev": 3.233, "failures": [], "structure_from_the_learned_potential": {"cubic_cell_side_angstrom": 10.687, "positions_angstrom": {"N": [[10.213, 6.862, 1.567], [4.268, 5.79, 6.231], [1.165, 8.262, 7.748], [4.713, 7.25, 1.816], [3.202, 9.626, 1.153], [9.03, 8.202, 9.943], [9.084, 3.951, 8.369], [5.615, 0.434, 5.815], [4.186, 2.145, 2.325], [5.922, 8.411, 4.706], [9.716, 2.266, 2.585], [9.971, 7.509, 5.951], [8.168, 1.328, 6.216], [6.984, 9.464, 7.341], [7.551, 6.407, 0.877], [1.98, 3.044, 9.198], [4.382, 2.096, 10.178], [7.272, 1.496, 8.99], [1.607, 0.903, 0.004], [5.41, 10.606, 2.931], [8.692, 4.54, 2.499], [10.079, 1.821, 9.532], [10.587, 2.833, 5.148], [9.312, 10.338, 8.021], [0.556, 6.364, 9.74], [7.98, 6.474, 8.291], [3.376, 6.965, 9.228], [3.623, 4.797, 0.514], [4.307, 5.268, 3.413], [4.285, 4.283, 8.471], [6.086, 7.672, 10.074], [1.305, 9.69, 5.748], [1.148, 0.741, 7.726], [2.905, 9.785, 8.991], [1.265, 0.253, 2.892], [8.637, 5.043, 5.704], [2.303, 6.806, 2.176], [0.725, 9.019, 10.598], [0.229, 5.597, 4.02], [6.765, 2.179, 3.795]], "O": [[4.806, 3.187, 5.907], [2.153, 7.021, 5.507], [8.549, 6.884, 3.631], [8.316, 3.216, 0.182], [1.88, 3.497, 3.11], [7.629, 10.272, 4.216], [3.851, 1.635, 7.603], [0.605, 8.277, 3.618], [5.572, 10.386, 9.814], [6.949, 8.651, 2.058], [1.672, 5.596, 7.629], [3.313, 1.417, 4.906], [0.106, 3.938, 0.645], [6.508, 1.478, 0.975], [10.034, 0.001, 4.269], [3.346, 8.797, 3.608], [9.49, 10.567, 1.509], [2.193, 4.277, 5.421], [4.407, 8.796, 6.818], [6.633, 4.398, 7.23]], "Si": [[5.917, 1.219, 10.153], [10.269, 0.71, 2.657], [10.501, 7.573, 0.017], [0.705, 6.814, 2.81], [8.153, 5.011, 7.371], [7.783, 0.35, 7.675], [0.885, 8.022, 6.071], [2.58, 5.615, 6.28], [8.59, 2.616, 9.362], [3.878, 5.438, 9.673], [5.853, 1.49, 2.457], [1.828, 9.889, 7.642], [4.401, 1.551, 6.104], [0.788, 9.82, 4.109], [9.394, 3.427, 1.408], [5.087, 4.506, 6.958], [5.762, 9.397, 6.139], [8.701, 6.198, 2.126], [6.246, 7.535, 1.085], [7.686, 7.042, 9.891], [3.722, 5.801, 1.894], [0.874, 3.991, 4.357], [3.3, 8.229, 2.01], [9.453, 6.268, 4.883], [2.169, 9.961, 10.553], [7.063, 0.937, 4.966], [6.506, 9.408, 3.409], [1.025, 1.572, 9.21], [3.638, 2.713, 8.799], [1.744, 6.951, 8.694]], "Zr": [[3.757, 3.418, 3.952], [0.239, 4.343, 9.383], [3.365, 0.158, 3.068], [8.626, 3.352, 4.192], [8.873, 8.319, 7.635], [4.33, 7.129, 4.53], [10.31, 1.04, 6.192], [9.828, 10.315, 10.246], [4.767, 8.825, 8.887], [2.801, 2.608, 0.761]]}}, "structure_relaxed_by_dft": {"cubic_cell_side_angstrom": 10.614, "positions_angstrom": {"N": [[10.108, 6.85, 1.548], [4.263, 5.753, 6.223], [1.131, 8.208, 7.701], [4.673, 7.201, 1.907], [3.182, 9.539, 1.111], [8.835, 8.12, 9.865], [9.087, 3.86, 8.201], [5.568, 0.423, 5.8], [4.151, 2.132, 2.312], [5.909, 8.357, 4.65], [9.624, 2.249, 2.531], [9.897, 7.445, 5.914], [8.109, 1.297, 6.17], [6.92, 9.366, 7.322], [7.475, 6.334, 0.858], [2.031, 3.067, 9.162], [4.401, 2.071, 10.159], [7.238, 1.438, 8.949], [1.567, 0.904, 0.028], [5.356, 10.526, 2.888], [8.623, 4.522, 2.462], [10.034, 1.821, 9.485], [10.503, 2.817, 5.074], [9.27, 10.253, 7.957], [0.458, 6.336, 9.651], [7.933, 6.351, 8.186], [3.305, 6.993, 9.19], [3.724, 4.83, 0.505], [4.236, 5.239, 3.452], [4.426, 4.361, 8.513], [5.765, 7.099, 9.94], [1.317, 9.627, 5.714], [1.15, 0.789, 7.658], [2.876, 9.774, 8.892], [1.239, 0.241, 2.86], [8.578, 4.999, 5.591], [2.263, 6.759, 2.139], [0.668, 8.97, 10.475], [0.23, 5.567, 3.964], [6.684, 2.189, 3.781]], "O": [[4.765, 3.165, 5.884], [2.144, 6.951, 5.486], [8.458, 6.878, 3.599], [8.27, 3.292, 0.113], [1.89, 3.48, 3.044], [7.572, 10.224, 4.123], [3.867, 1.694, 7.618], [0.573, 8.217, 3.616], [5.593, 10.183, 9.873], [6.862, 8.585, 1.93], [1.663, 5.535, 7.615], [3.259, 1.38, 4.914], [0.151, 3.938, 0.641], [6.535, 1.457, 0.988], [9.953, 0.017, 4.261], [3.286, 8.761, 3.606], [9.378, 10.447, 1.518], [2.173, 4.231, 5.394], [4.36, 8.691, 6.74], [6.651, 4.254, 7.081]], "Si": [[5.89, 1.146, 10.121], [10.176, 0.695, 2.631], [10.342, 7.547, 10.608], [0.685, 6.777, 2.771], [8.135, 4.917, 7.246], [7.731, 0.321, 7.619], [0.883, 7.955, 6.027], [2.585, 5.552, 6.275], [8.545, 2.602, 9.257], [4.267, 5.692, 9.705], [5.813, 1.48, 2.436], [1.773, 9.839, 7.559], [4.354, 1.536, 6.107], [0.775, 9.76, 4.089], [9.343, 3.427, 1.361], [5.098, 4.477, 6.942], [5.727, 9.319, 6.093], [8.626, 6.172, 2.113], [6.138, 7.379, 1.082], [7.578, 6.842, 9.778], [3.687, 5.749, 1.921], [0.876, 3.968, 4.294], [3.249, 8.18, 2.01], [9.392, 6.241, 4.819], [2.127, 9.906, 10.473], [6.991, 0.93, 4.925], [6.462, 9.334, 3.32], [1.075, 1.596, 9.157], [3.717, 2.808, 8.809], [1.704, 6.914, 8.67]], "Zr": [[3.77, 3.393, 3.966], [0.276, 4.332, 9.275], [3.321, 0.193, 3.039], [8.54, 3.327, 4.131], [8.817, 8.248, 7.593], [4.299, 7.108, 4.545], [10.241, 1.069, 6.147], [9.748, 10.325, 10.176], [4.641, 8.749, 8.817], [2.797, 2.727, 0.788]]}}, "run_times": ["melt and quench on the learned potential PET-MAD-S 1.6 (with VASP's single points, to correct its pressure), 6 runs (100 to 102 atoms): 6,027 to 6,650 s each on 4 vCPUs (AMD EPYC).", "r²SCAN+rVV10 relaxation in VASP, 6 runs (100 to 102 atoms): 252 to 966 s each on 16 vCPUs (AMD EPYC).", "r²SCAN response to a field in VASP, 4 runs (100 to 102 atoms): 755 to 1,667 s each on 16 vCPUs (AMD EPYC, Intel Xeon).", "r²SCAN+rVV10 force constants in VASP, 4 runs (100 to 102 atoms): 371 to 671 s each on 16 vCPUs (AMD EPYC).", "r²SCAN+rVV10 elastic constants in VASP, 6 runs (100 to 102 atoms): 619 to 1,012 s each on 16 vCPUs (AMD EPYC).", "HSE06 levels in VASP, 4 runs (100 to 102 atoms): 94 to 198 s each on 16 vCPUs (AMD EPYC, Intel Xeon).", "r²SCAN optical spectrum in VASP, 4 runs (100 to 102 atoms): 404 to 729 s each on 16 vCPUs (AMD EPYC)."]}